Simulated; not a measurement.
{"series": "Core levels after adsorption of ammonia and the methylamines on bare monoclinic HfO₂(-111)", "what_changes": "the number of methyl groups", "about": "These values are gathered from the members' own records, and the series may have further members that aren't given here. A pair of members is compared in the methods that have both. The methods disagree on it if two put it in opposite orders, each by more than any stated margin, and it's otherwise too close to tell if one is within that margin. Signs are counted likewise. A percentage is null where the mean size is within the margin. Agreement between methods doesn't show that they're right.", "quantities": [{"quantity": "N 1s binding energy from the clean face's vacuum level, in eV", "methods_and_checks": ["Plane-wave PAW DFT in VASP 6.6.1, as the difference of total energies with and without a core hole, corrected on a surface for the hole's periodic images. Each functional takes the same structure, which r²SCAN+rVV10 in our DFT code relaxed, mostly from a learned potential's proposal. Each element's binding energies are tied to one measured line, so the functionals' agreement on their size shows little, and it's their changes between members that test them. The runs have a frozen core, and on our test molecules r²SCAN's 2p shifts of Al, Si, P and S were on average 6 to 7% larger than all-electron PySCF's, by up to 0.6 eV, and some metals' were off by as large a share or more. A small shift whose initial- and final-state parts nearly cancel can be off by a larger one. A member with unlike atoms of an element gives the sort that its note names. Unless the quantity names an element, that atom can be of another element from one member to the next, as the one that binds comes first. Outside metals each face has its own zero, its vacuum level, so a change of binding energy between faces includes that of their potentials, and spectra wouldn't show it as it stands. Members can differ in their site and coverage, and their own records have the known errors."], "members": [{"member": "NH3", "note": "1s of N in NH3, bonded to 3 H, and to Hf of the surface; its sort is unchecked against measurements", "r²SCAN": 405.69, "HSE06": 405.74, "PBEsol": 405.62}, {"member": "HNMe2", "note": "1s of N in HNMe2, bonded to H and 2 C, and to Hf of the surface; its sort is unchecked against measurements", "r²SCAN": 405.26, "HSE06": 405.33, "PBEsol": 405.32}, {"member": "NMe3", "note": "1s of N in NMe3, bonded to 3 C, and to Hf of the surface; its sort is unchecked against measurements", "r²SCAN": 405.53, "HSE06": 405.59, "PBEsol": 405.64}], "agreement": {"margin": 0.1, "all methods": {"on_each_member's_sign": {"agree": 3, "disagree": 0}, "on_each_pair's_order": {"agree": 2, "disagree": 0, "too_close_to_tell": 1}}, "HSE06 against r²SCAN": {"on_each_member's_sign": {"agree": 3, "disagree": 0}, "on_each_pair's_order": {"agree": 3, "disagree": 0}, "mean_difference": 0.06, "mean_absolute_difference_as_percent_of_the_mean_size": 0.0, "mean_absolute_difference_in_changes_between_members_as_percent_of_their_mean_size": 4.7}, "PBEsol against r²SCAN": {"on_each_member's_sign": {"agree": 3, "disagree": 0}, "on_each_pair's_order": {"agree": 2, "disagree": 0, "too_close_to_tell": 1}, "mean_difference": 0.0333, "mean_absolute_difference_as_percent_of_the_mean_size": 0.0, "mean_absolute_difference_in_changes_between_members_as_percent_of_their_mean_size": 41.9}}}, {"quantity": "shift of the named atom's line from the free molecule's, in eV", "methods_and_checks": ["Plane-wave PAW DFT in VASP 6.6.1, as the difference of total energies with and without a core hole, corrected on a surface for the hole's periodic images. Each functional takes the same structure, which r²SCAN+rVV10 in our DFT code relaxed, mostly from a learned potential's proposal. Each element's binding energies are tied to one measured line, so the functionals' agreement on their size shows little, and it's their changes between members that test them. The runs have a frozen core, and on our test molecules r²SCAN's 2p shifts of Al, Si, P and S were on average 6 to 7% larger than all-electron PySCF's, by up to 0.6 eV, and some metals' were off by as large a share or more. A small shift whose initial- and final-state parts nearly cancel can be off by a larger one. A member with unlike atoms of an element gives the sort that its note names. Unless the quantity names an element, that atom can be of another element from one member to the next, as the one that binds comes first. Outside metals each face has its own zero, its vacuum level, so a change of binding energy between faces includes that of their potentials, and spectra wouldn't show it as it stands. Members can differ in their site and coverage, and their own records have the known errors."], "members": [{"member": "NH3", "note": "1s of N in NH3, bonded to 3 H, and to Hf of the surface; counted from free NH3's N bonded to 3 H; its sort is unchecked against measurements", "r²SCAN": 0.17, "HSE06": 0.22, "PBEsol": 0.1}, {"member": "HNMe2", "note": "1s of N in HNMe2, bonded to H and 2 C, and to Hf of the surface; counted from free HNMe2's N bonded to H and 2 C; its sort is unchecked against measurements", "r²SCAN": 0.4, "HSE06": 0.46, "PBEsol": 0.35}, {"member": "NMe3", "note": "1s of N in NMe3, bonded to 3 C, and to Hf of the surface; counted from free NMe3's N bonded to 3 C; its sort is unchecked against measurements", "r²SCAN": 0.78, "HSE06": 0.81, "PBEsol": 0.73}], "agreement": {"margin": 0.1, "all methods": {"on_each_member's_sign": {"agree": 2, "disagree": 0, "too_close_to_tell": 1}, "on_each_pair's_order": {"agree": 3, "disagree": 0}}, "HSE06 against r²SCAN": {"on_each_member's_sign": {"agree": 3, "disagree": 0}, "on_each_pair's_order": {"agree": 3, "disagree": 0}, "mean_difference": 0.0467, "mean_absolute_difference_as_percent_of_the_mean_size": 10.4, "mean_absolute_difference_in_changes_between_members_as_percent_of_their_mean_size": 4.9}, "PBEsol against r²SCAN": {"on_each_member's_sign": {"agree": 2, "disagree": 0, "too_close_to_tell": 1}, "on_each_pair's_order": {"agree": 3, "disagree": 0}, "mean_difference": -0.0567, "mean_absolute_difference_as_percent_of_the_mean_size": 12.6, "mean_absolute_difference_in_changes_between_members_as_percent_of_their_mean_size": 3.3}}}, {"quantity": "shift from the substrate's own line, of a surface atom that the species has changed, in eV", "methods_and_checks": ["Plane-wave PAW DFT in VASP 6.6.1, as the difference of total energies with and without a core hole, corrected on a surface for the hole's periodic images. Each functional takes the same structure, which r²SCAN+rVV10 in our DFT code relaxed, mostly from a learned potential's proposal. Each element's binding energies are tied to one measured line, so the functionals' agreement on their size shows little, and it's their changes between members that test them. The runs have a frozen core, and on our test molecules r²SCAN's 2p shifts of Al, Si, P and S were on average 6 to 7% larger than all-electron PySCF's, by up to 0.6 eV, and some metals' were off by as large a share or more. A small shift whose initial- and final-state parts nearly cancel can be off by a larger one. A member with unlike atoms of an element gives the sort that its note names. Unless the quantity names an element, that atom can be of another element from one member to the next, as the one that binds comes first. Outside metals each face has its own zero, its vacuum level, so a change of binding energy between faces includes that of their potentials, and spectra wouldn't show it as it stands. Members can differ in their site and coverage, and their own records have the known errors."], "members": [{"member": "NH3", "note": "4f7/2 of surface Hf bonded to 6 O, and to N of the species; its sort is unchecked against measurements", "r²SCAN": 0.24, "HSE06": 0.26, "PBEsol": 0.23}, {"member": "HNMe2", "note": "4f7/2 of surface Hf bonded to 6 O, and to N of the species; its sort is unchecked against measurements", "r²SCAN": 0.17, "HSE06": 0.2, "PBEsol": 0.16}, {"member": "NMe3", "note": "4f7/2 of surface Hf bonded to 6 O, and to N of the species; its sort is unchecked against measurements", "r²SCAN": 0.06, "HSE06": 0.08, "PBEsol": 0.05}], "agreement": {"margin": 0.1, "all methods": {"on_each_member's_sign": {"agree": 2, "disagree": 0, "too_close_to_tell": 1}, "on_each_pair's_order": {"agree": 2, "disagree": 0, "too_close_to_tell": 1}}, "HSE06 against r²SCAN": {"on_each_member's_sign": {"agree": 2, "disagree": 0, "too_close_to_tell": 1}, "on_each_pair's_order": {"agree": 2, "disagree": 0, "too_close_to_tell": 1}, "mean_difference": 0.0233, "mean_absolute_difference_as_percent_of_the_mean_size": 14.9, "mean_absolute_difference_in_changes_between_members_as_percent_of_their_mean_size": 5.6}, "PBEsol against r²SCAN": {"on_each_member's_sign": {"agree": 2, "disagree": 0, "too_close_to_tell": 1}, "on_each_pair's_order": {"agree": 2, "disagree": 0, "too_close_to_tell": 1}, "mean_difference": -0.01, "mean_absolute_difference_as_percent_of_the_mean_size": 6.4, "mean_absolute_difference_in_changes_between_members_as_percent_of_their_mean_size": 0.0}}}, {"quantity": "C 1s binding energy from the clean face's vacuum level, in eV", "methods_and_checks": ["Plane-wave PAW DFT in VASP 6.6.1, as the difference of total energies with and without a core hole, corrected on a surface for the hole's periodic images. Each functional takes the same structure, which r²SCAN+rVV10 in our DFT code relaxed, mostly from a learned potential's proposal. Each element's binding energies are tied to one measured line, so the functionals' agreement on their size shows little, and it's their changes between members that test them. The runs have a frozen core, and on our test molecules r²SCAN's 2p shifts of Al, Si, P and S were on average 6 to 7% larger than all-electron PySCF's, by up to 0.6 eV, and some metals' were off by as large a share or more. A small shift whose initial- and final-state parts nearly cancel can be off by a larger one. A member with unlike atoms of an element gives the sort that its note names. Unless the quantity names an element, that atom can be of another element from one member to the next, as the one that binds comes first. Outside metals each face has its own zero, its vacuum level, so a change of binding energy between faces includes that of their potentials, and spectra wouldn't show it as it stands. Members can differ in their site and coverage, and their own records have the known errors."], "members": [{"member": "HNMe2", "note": "1s of C in HNMe2, bonded to 3 H and N; its sort is unchecked against measurements", "r²SCAN": 291.32, "HSE06": 291.36, "PBEsol": 291.26}, {"member": "NMe3", "note": "1s of C in NMe3, bonded to 3 H and N; its sort is unchecked against measurements", "r²SCAN": 291.26, "HSE06": 291.3, "PBEsol": 291.19}], "agreement": {"margin": 0.1, "all methods": {"on_each_member's_sign": {"agree": 2, "disagree": 0}, "on_each_pair's_order": {"agree": 0, "disagree": 0, "too_close_to_tell": 1}}, "HSE06 against r²SCAN": {"on_each_member's_sign": {"agree": 2, "disagree": 0}, "on_each_pair's_order": {"agree": 0, "disagree": 0, "too_close_to_tell": 1}, "mean_difference": 0.04, "mean_absolute_difference_as_percent_of_the_mean_size": 0.0, "mean_absolute_difference_in_changes_between_members_as_percent_of_their_mean_size": null}, "PBEsol against r²SCAN": {"on_each_member's_sign": {"agree": 2, "disagree": 0}, "on_each_pair's_order": {"agree": 0, "disagree": 0, "too_close_to_tell": 1}, "mean_difference": -0.065, "mean_absolute_difference_as_percent_of_the_mean_size": 0.0, "mean_absolute_difference_in_changes_between_members_as_percent_of_their_mean_size": null}}}]}